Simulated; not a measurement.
{"formula": "GdAl2", "space_group": "Fd-3m", "property": "surface energy and work function", "of": {"face": "(1 0 0)", "terminations": ["Gd, with 2 Al at 0.99 Å beneath it as cut", "2 Al, with Gd at 0.99 Å beneath it as cut"]}, "method": {"name": "r²SCAN on a slab", "program": "dft", "known_error": "In our r²SCAN tests on four faces of Fe and Ni, work functions were 0.25 to 1.0 eV too low, and Fe's mean surface energy matched measurement; other magnets' are untested."}, "notes": ["The slab was started in the crystal's magnetic order, and no other was tried at the face.", "The surface stress is rough: in our test on one face of a metal, it went from 0.8 to 1.9 N/m with the mesh and the thickness.", "The moments are sizes, for each element's outermost atoms, however deep those lie. Each is within a sphere whose radius is about 0.4 of its atom's shortest bond, so a change in that bond at the face changes the value by that alone.", "The cut breaks 32.1 Gd–Al (3.27 Å), 12.9 Al–Al (2.79 Å) and 6.4 Gd–Gd (3.42 Å) bonds per nm², for the two new faces together.", "The slab's two sides differ, so its energy and stress are their means, and any pair of numbers is in the order of the terminations.", "The slab is bare and stoichiometric. A learned potential (PET-OMat, with Tb for Gd) chose its cut and starting positions, from which r²SCAN relaxed it, with its middle held. A reconstruction may have been missed, and no other thickness was tried.", "The remaining notes are on the crystal's structure and ground state.", "r²SCAN can choose the wrong magnetic order in a metal."], "structure": {"origin_choice": 2, "cell": {"a": 7.889}, "sites": [["Gd", "8a", 0.125, 0.125, 0.125], ["Al", "16d", 0.5, 0.5, 0.5]], "relaxed_in": "r²SCAN", "starting_structure": "a calculated one from the Materials Project", "slab": {"atoms": 18, "thickness_A": 11.8, "surface_cell": {"a": 5.58, "b": 5.58, "gamma": 90.0}}}, "values": {"mean_surface_energy_J_per_m2": 1.48, "work_function_eV": [2.64, 4.12], "mean_tensile_surface_stress_averaged_over_directions_N_per_m": 1.3, "outer_atoms_move_out_from_slab_middle_A": [{"Gd": -0.07}, {"Al": -0.11}], "moment_within_spheres_of_topmost_atoms_μB": [{"Gd": 7.51}, {"Gd": 7.33}], "their_moment_within_spheres_in_the_crystal_μB": [{"Gd": 7.34}, {"Gd": 7.34}]}, "ground_state": {"method": "r²SCAN", "program": "dft", "energy_above_hull_meV_per_atom": 0, "magnetic_order": "ferromagnetic"}, "notes_on_the_results": {"notes": ["Another cut of this face gives 1.42 J/m².", "Another cut of this face gives 1.45 J/m²."]}, "run_times": {"this_property": ["The learned potential PET-OMat, first guess at the structure, which DFT may not use (6 atoms): 9 s on 4 vCPUs (Intel Xeon).", "The learned potential PET-OMat, screening and relaxations of candidate slabs, 3 runs (at most 96 atoms): from 28 s (1 face) to 92 s (7 faces) on 16 vCPUs (AMD EPYC), summing to 2.5 min.", "r²SCAN relaxation in a fixed cell, 2 runs (spin-polarised, cell with vacuum, 5 steps): 70 s (18 atoms, 49 k-points) and 2.5 min (24 atoms, 35 k-points) on 4 vCPUs (AMD EPYC 9R45).", "r²SCAN relaxation in a fixed cell, 5 runs (spin-polarised, cell with vacuum): from 31 s (18 atoms, 49 k-points, 4 steps) to 2.5 min (36 atoms, 28 k-points, 5 steps) on 16 vCPUs (AMD EPYC), summing to 6.5 min.", "r²SCAN single point, 7 runs (spin-polarised): from 50 s (18 atoms, 100 k-points, cell with vacuum) to 7.5 min (24 atoms, 70 k-points, cell with vacuum) on 4 vCPUs, summing to 22 min.", "r²SCAN single point (36 atoms, 60 k-points, spin-polarised, cell with vacuum): 10 s on one H100 GPU.", "r²SCAN single point, 5 runs (spin-polarised): from 36 s (18 atoms, 100 k-points, cell with vacuum) to 94 s (36 atoms, 49 k-points, cell with vacuum) on 16 vCPUs (AMD EPYC), summing to 5.7 min.", "Together these used 5.6 vCPU-hours and 10 s of an H100.", "These runs were for 7 cuts of its faces together."]}}